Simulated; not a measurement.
{"formula": "K2HfCl2F4", "space_group": "C2/m", "property": "refractive index and optical absorption", "method": {"name": "r²SCAN by independent particles, moved to HSE06's gap, without excitons, local fields, phonons or spin–orbit coupling", "program": "our DFT code", "known_error": "In our tests on 54 crystals with direct gaps over 1.2 eV, it missed the refractive index measured below the gap by 3% on average, while Abbe numbers were about a quarter too high, and absorption near the edge was often only half the measured."}, "notes": ["The onsets rest on HSE06's gap, which is too narrow in such halides, and leave out excitons, which lower a real edge and so take back part of that error. In our tests on five, that gap lay from 1.5 eV under the measured edge of absorption to 0.3 above it.", "The remaining notes are on the crystal's structure and ground state.", "The gap of a halide in r²SCAN is typically 25 to 35% too narrow, by our tests."], "caution": "Some of these results are doubtful; see the notes after them.", "values": {"refractive_index_at_long_wavelengths": 1.56, "electronic_permittivity": 2.42, "refractive_index_at_589_nm": 1.57, "refractive_index_at_589_nm_by_polarisation": {"at 25° from c": 1.53, "along b": 1.55, "at 21° from a": 1.62}, "birefringence_at_long_wavelengths": 0.08, "birefringence_at_589_nm": 0.087, "abbe_number": 59, "onset_of_direct_absorption_at_1_per_μm_eV": 7.41, "onset_above_band_gap_eV": 0.05, "onset_of_direct_absorption_at_10_per_μm_eV": 7.46, "direct_absorption_at_589_nm_per_μm": 0, "efficiency_of_an_ideal_solar_cell_0.5_μm_thick_by_direct_absorption_percent": 0.0}, "structure": {"cell": {"a": 12.017, "b": 6.043, "c": 5.079, "beta": 94.13}, "sites": [["K", "4i", 0.3648, 0, 0.3545], ["Hf", "2a", 0, 0, 0], ["Cl", "4i", 0.1891, 0, 0.8236], ["F", "8j", 0.0488, 0.2395, 0.2503]], "relaxed_in": "r²SCAN", "starting_structure": "a calculated one from the Alexandria database"}, "ground_state": {"method": "r²SCAN", "program": "our DFT code", "energy_above_hull_meV_per_atom": 44, "magnetic_order": "none"}, "repeats": [{"of": "an absorption spectrum", "report": ["Optical spectrum by independent particles, in VASP with r²SCAN, on the structure that r²SCAN relaxed in our DFT code, without excitons, local fields, phonons or spin–orbit coupling. It takes from our DFT code what the highest bands add to ε₁. VASP's own direct gap at our DFT code's k-point is 6.27 eV, against 6.30 in our DFT code. VASP's spectrum is moved to the first run's gaps in HSE06, which weren't repeated here.", "It gives: Kane energy of the transition across the least direct gap, 0.00 eV; photon energy at which absorption reaches 1 per μm, 7.41 eV; height of the onset of absorption above the band gap, 0.05 eV; absorption coefficient at 589 nm, 0.00 per μm; spread of the onset of absorption between polarisations, 0.14 eV; refractive index at 589 nm, 1.57; birefringence at 589 nm, 0.087; electronic permittivity by independent particles, 2.41; Abbe number, 59.0; long-wave birefringence by independent particles, 0.080; limiting solar efficiency of a film 500 nm thick, 0.0%."]}], "notes_on_the_results": {"notes": ["Every transition is moved up by 1.06 eV, which makes the least direct gap 7.36 eV, as in HSE06. That is also its band gap.", "The transition across r²SCAN's least direct gap, at Γ, is forbidden or nearly so: its Kane energy 2|p|²/m is under 0.01 eV. The first transition at that point whose mean Kane energy is 1 eV or more lies 0.10 eV higher. But absorption is strong just above that gap, so the transition across the least direct gap doesn't describe the edge.", "Some polarisation reaches 1 per μm at 7.40 eV, and at 7.54 eV all of them do, a spread of 0.13 eV. The first polarisation lies at 15° from a and the last at 18° from c, 89° apart.", "Up to 14 eV, the mean ε₂, smoothed by 0.1 eV, has 5 peaks, of which the lowest in energy and the most prominent are 2.2 at 7.6 eV, 2.3 at 8.1 eV, 5.6 at 10.0 eV and 2.5 at 11.6 eV.", "Spin–orbit coupling, which is left out, narrows the least direct gap by 0.07 eV, and may move the onsets by as much."]}, "run_times": {"this_property": ["Our DFT code, HSE06 single point with band energies (9 atoms, 30 k-points, bands at 5 k-points): 13 s on 16 vCPUs (Intel Xeon).", "Our DFT code, r²SCAN single point with independent-particle optics (9 atoms, 90 k-points, 87 bands, k·p interpolation between the k-points): 64 s on 4 vCPUs (Intel Xeon).", "Our DFT code, r²SCAN single point with independent-particle optics (9 atoms, 90 k-points, 1 k-point for the optics, 29 empty bands): 21 s on 4 vCPUs (Intel Xeon).", "Together these used 9.1 vCPU-minutes."]}}